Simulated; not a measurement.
{"formula": "Ca3Zn2Al7", "space_group": "R-3m", "property": "plasma frequency and Fermi velocity", "method": {"name": "r²SCAN", "program": "The DFT code and BoltzTraP2 26.3.1", "known_error": "In our tests on 28 metals, its plasma frequencies missed the measured ones by 13% in the median and were mostly too high, most of all in the magnets Fe and FeSn, at 1.7 and 2.6 times the measured."}, "notes": ["BoltzTraP2 interpolated the bands from 663 irreducible k-points. The sums over the Fermi surface are at 300 K, without spin–orbit coupling. The plasma frequency is Drude's, unscreened. All electrons are taken to have one mean free path λ, which isn't calculated. Correlations that make electrons heavier are left out."], "values": {"plasma_frequency_eV": 4.82, "rms_fermi_velocity_1e5_m_per_s": 7.1, "resistivity_times_mean_free_path_1e-16_ohm_m2": 16.1, "lowest_plasma_frequency_eV": 4.11, "highest_plasma_frequency_eV": 5.13, "resistivity_times_mean_free_path_along_best_axis_1e-16_ohm_m2": 14.1, "resistivity_times_mean_free_path_along_worst_axis_1e-16_ohm_m2": 22.1}, "structure": {"cell": {"a": 5.606, "c": 26.137}, "sites": [["Ca", "3a", 0, 0, 0], ["Ca", "6c", 0, 0, 0.1421], ["Zn", "6c", 0, 0, 0.3352], ["Al", "3b", 0, 0, 0.5], ["Al", "18h", 0.1636, 0.8364, 0.2529]], "relaxed_in": "r²SCAN", "starting_structure": "a calculated one from the Alexandria database"}, "ground_state": {"method": "r²SCAN", "program": "dft", "energy_above_hull_meV_per_atom": 22, "magnetic_order": "none"}, "notes_on_the_results": {"notes": ["The plasma frequency is 5.13 eV in the ab plane and 4.11 along c, with a root mean square of 4.82. On their own k-mesh, these sums have 0.35 states per eV and atom at the Fermi level.", "The resistivity times λ is 14.1 × 10⁻¹⁶ Ω m² in the ab plane and 22.1 along c, with a harmonic mean of 16.1."]}, "run_times": {"this_property": ["r²SCAN single point with band energies (12 atoms, 196 k-points, bands at 42 k-points): 16 s on 4 vCPUs (AMD EPYC).", "r²SCAN single point with band energies, 6 runs (12 atoms, 196 k-points): from 9 s (bands at 98 k-points) to 16 s (bands at 320 k-points) on 16 vCPUs (AMD EPYC), summing to 82 s.", "BoltzTraP2, band interpolation and Boltzmann transport, 4 runs (12 atoms, 5 bands): from 6 s (42 irreducible k-points) to 12 s (663 irreducible k-points) on 4 vCPUs (AMD EPYC), summing to 35 s.", "Together these used 25 vCPU-minutes."]}}